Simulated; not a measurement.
{"series": "Cu(111) | one sheet of graphene | another conductor", "what_changes": "that conductor, and with it the match of the lattices", "about": "These values are gathered from the members' own records, and the series may have further members that aren't given here. A pair of members is compared in the methods that have both. The methods disagree on it if two put it in opposite orders, each by more than any stated margin, and it's otherwise too close to tell if one is within that margin. Signs are counted likewise. A percentage is null where the mean size is within the margin. Agreement between methods doesn't show that they're right.", "quantities": [{"quantity": "the specific resistance at 300 K, in fΩ m²", "methods_and_checks": [{"for": ["Cu(111)", "Mo(110)", "Ru(0001)", "W(110)"], "about": "Landauer transmission at zero bias between perfect leads, by plane-wave DFT, with every method on one structure. The value is 1/G − (1/G₁ + 1/G₂)/2, where G₁ and G₂ are the ballistic conductances of the two leads alone. This method missed its lab check. On sharp joins of 27 pairs of elemental metals, the main method differed from the resistances measured in cold, mostly sputtered multilayers by a factor of 1.8 on average, with 16 too high, and several off by over threefold. A magnet counted by a quarter of the sum of its two spins' resistances. Without the 4 pairs that mix most in those samples the mean factor was 1.6. Where two pairs' measurements differ by over 75%, it ordered them rightly 83% of the time. Through a layer of h-BN it was many orders of magnitude under the one measurement, whose transferred sheet may not have been in clean contact. We found no usable measurement for a conducting liner, a residue or a compound's join."}, {"for": ["Co(0001)"], "about": "Landauer transmission at zero bias between perfect leads, by plane-wave DFT, with every method on one structure. The value is 1/G − (1/G₁ + 1/G₂)/2, where G₁ and G₂ are the ballistic conductances of the two leads alone. In a magnet each spin's resistance is found alone, and the two are combined in parallel. This method missed its lab check. On sharp joins of 27 pairs of elemental metals, the main method differed from the resistances measured in cold, mostly sputtered multilayers by a factor of 1.8 on average, with 16 too high, and several off by over threefold. A magnet counted by a quarter of the sum of its two spins' resistances. Without the 4 pairs that mix most in those samples the mean factor was 1.6. Where two pairs' measurements differ by over 75%, it ordered them rightly 83% of the time. Through a layer of h-BN it was many orders of magnitude under the one measurement, whose transferred sheet may not have been in clean contact. We found no usable measurement for a conducting liner, a residue or a compound's join."}], "members": [{"member": "Cu(111)", "note": "4:4:4 cells of Cu:C:Cu, with their closest rows (zigzag in the sheet) 0° apart and strains of up to 1.3%.", "r²SCAN": 21.9, "PBEsol": 17.9, "LAK": 26.0}, {"member": "Co(0001)"}, {"member": "Mo(110)", "note": "7:9:9 cells of Mo:C:Cu, with their closest rows (zigzag in the sheet) 6° and 0° apart and strains of up to 2.4%. Other forms, in r²SCAN: 3.85 (0.01 J/m² higher).", "r²SCAN": 3.67, "PBEsol": 3.23, "LAK": 4.11}, {"member": "Ru(0001)", "note": "16:16:13 cells of Cu:C:Ru, with their closest rows (zigzag in the sheet) 0° and 14° apart and strains of up to 1.8%. Other forms, in r²SCAN: 4.39 (0.01 J/m² higher).", "r²SCAN": 3.9, "PBEsol": 3.36, "LAK": 4.45}, {"member": "W(110)", "note": "7:9:9 cells of W:C:Cu, with their closest rows (zigzag in the sheet) 6° and 0° apart and strains of up to 2.6%. Other forms, in r²SCAN: 6.19 (0.01 J/m² higher).", "r²SCAN": 5.91, "PBEsol": 4.6, "LAK": 8.18, "PBEsol+SOC": 4.94}]}, {"quantity": "the work of adhesion (the least, where several interfaces were parted), in J/m²", "methods_and_checks": ["Plane-wave DFT, at 0 K, with the other methods as single points. Works of adhesion missed our lab check, on 12 similar pairs, nearly all with Cu. Clean cells at 0 K differed from the measurements, most of which were made hot, by 99% of their size on average (10 too high)."], "members": [{"member": "Cu(111)", "note": "4:4:4 cells of Cu:C:Cu, with their closest rows (zigzag in the sheet) 0° apart and strains of up to 1.3%.", "r²SCAN+rVV10": 0.52, "rev-vdW-DF2": 0.4, "vdW-DF-cx": 0.48}, {"member": "Co(0001)"}, {"member": "Mo(110)", "note": "7:9:9 cells of Mo:C:Cu, with their closest rows (zigzag in the sheet) 6° and 0° apart and strains of up to 2.4%.", "r²SCAN+rVV10": 0.69, "rev-vdW-DF2": 0.51, "vdW-DF-cx": 0.63}, {"member": "Ru(0001)", "note": "16:16:13 cells of Cu:C:Ru, with their closest rows (zigzag in the sheet) 0° and 14° apart and strains of up to 1.8%.", "r²SCAN+rVV10": 0.69, "rev-vdW-DF2": 0.54, "vdW-DF-cx": 0.65}, {"member": "W(110)", "note": "7:9:9 cells of W:C:Cu, with their closest rows (zigzag in the sheet) 6° and 0° apart and strains of up to 2.6%.", "r²SCAN+rVV10": 0.81, "rev-vdW-DF2": 0.64, "vdW-DF-cx": 0.77}]}]}